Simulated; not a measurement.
{"formula": "CaCoSi", "space_group": "P4/nmm", "property": "electric field gradients and quadrupole couplings", "method": {"name": "r²SCAN+rVV10", "program": "dft", "known_error": "In our tests on 74 crystals, 83 quadrupole couplings of various elements lay typically 10% from the measured ones, and within 25% four times in five, though small ones can be far off."}, "notes": ["The gradients are for atoms at rest. Vzz is the tensor's principal value of largest size. A coupling is the size of eQVzz/h, for the isotope's tabulated quadrupole moment Q (Stone, IAEA, INDC(NDS)-0833, 2021).", "The remaining notes are on the crystal's structure and ground state.", "r²SCAN puts the magnetic metals Cr, Fe and Co too low in energy beside many of their compounds, so one that has been made can seem unstable, most of all where that element is among its competing phases."], "caution": "Some of these results are doubtful; see the notes after them.", "structure": {"origin_choice": 2, "cell": {"a": 3.861, "c": 7.546}, "sites": [["Ca", "2c", 0.25, 0.25, 0.316], ["Co", "2a", 0.75, 0.25, 0], ["Si", "2c", 0.25, 0.25, 0.845]], "relaxed_in": "r²SCAN+rVV10", "starting_structure": "a calculated one from the Materials Project"}, "values": {"sites": {"Ca": {"Vzz_1e21_V_per_m2": -0.93, "asymmetry": 0.0, "isotope": "43Ca", "quadrupole_coupling_size_MHz": 0.913, "highest_NQR_line_MHz": 0.196}, "Co": {"Vzz_1e21_V_per_m2": -3.19, "asymmetry": 0.0, "Vzz_axis": "along c", "isotope": "59Co", "quadrupole_coupling_size_MHz": 32.4, "highest_NQR_line_MHz": 6.95}, "Si": {"Vzz_1e21_V_per_m2": 1.9, "asymmetry": 0.0}}}, "ground_state": {"method": "r²SCAN+rVV10", "program": "dft", "energy_above_hull_meV_per_atom": 19, "magnetic_order": "none"}, "notes_on_the_results": {"notes": ["By Löwdin's projections, Co's d orbitals hold 8.02 electrons, and dxy + dx²−y² − (dxz + dyz)/2 − dz² is −0.19, with z along the axis of Vzz. These counts move charge from anions to cations, so they compare only between sites with like neighbours, and to about 0.03 electron. A positive imbalance makes Vzz more positive, but uneven p orbitals, which aren't counted, often outweigh it.", "At Ca and Si, a coarser mesh of k-points may change the gradient by up to a quarter, or by 0.04 × 10²¹ V/m² where it is small."]}, "run_times": {"this_property": ["r²SCAN+rVV10 single point with electric field gradients (6 atoms, 3,584 k-points): 8 s on 16 vCPUs (AMD EPYC).", "r²SCAN+rVV10 single point with electric field gradients (6 atoms, 1,690 k-points): 11 s on 4 vCPUs (AMD EPYC).", "r²SCAN+rVV10 single point (6 atoms, 810 k-points): 8 s on 4 vCPUs (AMD EPYC).", "Together these used 3.4 vCPU-minutes."]}}